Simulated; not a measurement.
{"formula": "BaCuSF", "space_group": "P4/nmm", "property": "relaxed structure and formation energy", "method": {"name": "r²SCAN", "program": "dft", "known_error": "On compounds other than oxides and halides in our tests, it missed measured formation enthalpies by 0.06 eV per atom and volumes by 1.6% on average. Its competing phases and elements may have used one too. Put on one zero, their energies agreed within 0.13 meV per atom in nine of ten, but about one magnetic run in fifty ended in another state."}, "notes": ["A learned potential took the relaxation's first steps, and DFT finished it. No distortion of lower symmetry was looked for, except any that an order of spins or orbitals brings, so the crystal may be unstable against one.", "The hull is built from a list of measured and predicted phases of these elements, in the same method. Most of those were relaxed by a learned potential and then loosely by DFT, which in a few left the potential's cell as it was.", "In our tests the cohesive energies of 22 transition metals missed by 0.4 eV per atom on average, and a compound carries its elements' errors in proportion.", "The formation energy is relative to bcc Ba, fcc Cu, orthorhombic S₈ and F₂ molecules.", "Our list of phases has no other structure of this formula, so none was compared.", "r²SCAN puts Cu's and Ag's filled d levels too high, so such a compound's gap is typically 0.6 to 1.1 eV too narrow, and can close."], "structure": {"origin_choice": 2, "cell": {"a": 4.092, "c": 9.071}, "sites": [["Ba", "2c", 0.25, 0.25, 0.3209], ["Cu", "2a", 0.75, 0.25, 0], ["S", "2c", 0.25, 0.25, 0.8568], ["F", "2b", 0.75, 0.25, 0.5]], "relaxed_in": "r²SCAN", "before_relaxation": {"source": "a calculated one from the Materials Project", "space_group": "P4/nmm", "origin_choice": 2, "cell": {"a": 4.13, "c": 9.106}, "sites": [["Ba", "2c", 0.25, 0.25, 0.3199], ["Cu", "2a", 0.75, 0.25, 0], ["S", "2c", 0.25, 0.25, 0.8565], ["F", "2b", 0.75, 0.25, 0.5]]}}, "values": {"formation_energy_eV_per_atom": -2.282, "energy_above_hull_meV_per_atom": 0, "cohesive_energy_eV_per_atom": 4.72, "band_gap_eV": 1.86, "gap_is_direct": true, "least_direct_gap_eV": 1.86, "density_g_per_cm3": 5.51, "volume_Å3_per_atom": 18.99, "magnetic_order": "none", "dimensions_of_bonding": 3, "is_polar": false, "nearest_neighbours_Å": {"Cu–S": 2.42, "Ba–F": 2.61}, "neighbours": {"Ba": "4 F at 2.61 Å and 4 S at 3.31 Å [BaF₄S₄ square antiprism]", "Cu": "4 S at 2.42 Å and 4 Cu at 2.89 Å [CuS₄ tetrahedron, angles 107 to 115°]", "S": "4 Cu at 2.42 Å and 4 Ba at 3.31 Å", "F": "4 Ba at 2.61 Å"}, "shortest_distances_of_other_pairs_Å": {"Ba–Cu": 3.56}, "lowest_mixture_of_other_formulas": [{"formula": "BaCu2S2", "space_group": "P2_1/c", "share_of_atoms": 0.625, "formation_energy_eV_per_atom": -1.13, "structure_is_from": "our own calculations"}, {"formula": "BaF2", "space_group": "Fm-3m", "share_of_atoms": 0.375, "formation_energy_eV_per_atom": -4.183, "structure_is_from": "the Materials Project"}], "energy_above_that_mixture_meV_per_atom": -7}, "measured": ["The measured optical gap is 3.2 eV, at about 300 K, taken here to be of the form with space group P4/nmm (quoted by Woods-Robinson et al., arXiv:1910.08153, 2019).", "Measured: band gap 3.2 eV (298 K, bulk sample, undoped).", "Measured: band gap 3.2 eV (optical measurement).", "Measured: band gap 3.2 eV (P4/nmm, 298 K, bulk, undoped)."], "notes_on_the_results": {"notes": ["Through its 4 S and 4 F, Ba shares faces with 4 Ba, edges with 4 Ba and 4 Cu, and corners with 4 Ba and 8 Cu. Through its 4 S, Cu shares edges with 4 Ba and 4 Cu, and corners with 8 Ba and 4 Cu (Cu–S–Cu 115°).", "The BaCu₂S₂ in the mixture lies 10 meV per atom below a measured form, which is in space group Pnma (COD 1521193).", "The relaxed crystal is itself among the listed phases, one from the Materials Project, and the Materials Project or the COD lists a sample in its space group.", "No moments survive from a start with parallel spins.", "The band gap is direct, at Γ."]}, "run_times": {"relaxation_and_ground_state": ["r²SCAN single point, 2 runs (8 atoms): 7 s (256 k-points) and 9 s (64 k-points, spin-polarised) on 4 vCPUs (Intel Xeon 6975P-C).", "r²SCAN relaxation (8 atoms, 64 k-points, 5 steps): 10 s on 4 vCPUs (Intel Xeon 6975P-C).", "r²SCAN single point with band energies, 2 runs (8 atoms, 64 k-points): 6 s (bands at 3 k-points) and 12 s (bands at 63 k-points) on 4 vCPUs (Intel Xeon).", "Together these used 2.9 vCPU-minutes."]}}